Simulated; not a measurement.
{"formula": "LiV2O6H", "space_group": "C2/c", "property": "orbital make-up of the electronic states", "method": {"name": "r²SCAN, with Löwdin's projections of the states", "program": "our DFT code", "known_error": "In our tests on 61 crystals, our DFT code and VASP agreed within 0.05 eV on a centre and 1 point on a share nine times in ten, but another choice of orbitals often changes a share by 10 to 60% of itself, and typically moves a centre by 0.1 eV, or by 0.3 for an early metal's d and 0.7 for a metal's p."}, "notes": ["Our DFT code projects the states on free atoms' orbitals, made orthogonal by Löwdin's method, and our own script averages over energy, so counts and shares are approximate.", "A shell's centre is the mean energy of the middle 80% of its filled states, over all its element's atoms, and its marks are the means around their 10% and 90% points. Its count includes its share of the bonds, so a formally empty shell has one too.", "What a shell has below the lowest energy that is counted, as in the 2s bands of N, O and F, is left out, so its count can be short.", "Energies are from the valence-band top, and states are counted down to −12 eV. A shell may have gaps between its marks, so its centre is a mean and needn't be a level. Weight in a distant band can pull a mark far out, and the centre too.", "The shares of the highest filled and the lowest empty state are means over any states that are degenerate with them. Those within 0.3 eV can differ, since a flatter band nearby can outweigh that state.", "The rest of the states lies in shells that aren't named, such as most elements' outer s, or in no orbital, as between the atoms. Most metals' empty p shells aren't projected on, so their neighbours' counts and shares take in part of that weight.", "The remaining notes are on the crystal's structure and ground state.", "In a chromate or an alkali metal's vanadate, the gap in r²SCAN can be too wide, as four were by 15 to 23% in our tests."], "values": {"filled_shells": {"V 3d": {"electrons_per_atom": 2.9, "centre_eV": -2.91, "lower_mark_eV": -4.2, "upper_mark_eV": -1.4}, "O 2p": {"electrons_per_atom": 4.8, "centre_eV": -1.91, "lower_mark_eV": -4.1, "upper_mark_eV": -0.3}, "H 1s": {"electrons_per_atom": 0.3, "centre_eV": -5.97, "lower_mark_eV": -6.1, "upper_mark_eV": -5.5}}, "shares_within_0.3_eV_of_the_valence_band_top_percent": {"O 2p": 98, "V 3d": 1, "the rest": 1}, "shares_within_0.3_eV_of_the_conduction_band_bottom_percent": {"V 3d": 75, "O 2p": 20, "the rest": 5}, "shares_of_the_highest_filled_state_percent": {"O 2p": 98, "V 3d": 1, "the rest": 1}, "shares_of_the_lowest_empty_state_percent": {"V 3d": 77, "O 2p": 18, "the rest": 5}}, "structure": {"cell": {"a": 9.751, "b": 9.087, "c": 5.718, "beta": 106.91}, "sites": [["Li", "4e", 0, 0.1178, 0.25], ["V", "8f", 0.2191, 0.406, 0.2386], ["O", "8f", 0.0982, 0.097, 0.6683], ["O", "8f", 0.1551, 0.2403, 0.2083], ["O", "8f", 0.156, 0.4992, 0.9563], ["H", "4e", 0, 0.8811, 0.25]], "relaxed_in": "r²SCAN", "starting_structure": "a calculated one from the Alexandria database"}, "ground_state": {"method": "r²SCAN", "program": "our DFT code", "energy_above_hull_meV_per_atom": 41, "magnetic_order": "none"}, "run_times": {"this_property": ["Our DFT code, r²SCAN single point with density of states (20 atoms, 80 k-points, 810-point k-mesh for the density of states): 42 s on 16 vCPUs (Intel Xeon)."]}}